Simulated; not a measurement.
{"formula": "K4(H6TeO6)(P4O12)·2H2O", "space_group": "C2/c", "property": "relaxed structure and formation energy", "method": {"name": "r²SCAN", "program": "dft", "known_error": "On oxides and halides in our tests, it missed measured formation enthalpies by 0.07 eV per atom and volumes by 1% on average. Its competing phases and elements may have used any of our builds. Put on one zero, their energies agreed within 0.13 meV per atom in nine of ten, but about one magnetic run in fifty ended in another state."}, "notes": ["The values with spin–orbit coupling rest on a further run, with no atom moved. All the others leave it out.", "The hull is built from a list of measured and predicted phases of these elements, in the same method. Most of those were relaxed by a learned potential and then loosely by DFT, which in a few left the potential's cell as it was.", "The formation energy leaves out zero-point energy, which matters with so much hydrogen.", "A label such as K1 counts that element's sites, in the structure's order.", "Our list of phases has no other structure of this formula, so none was compared.", "The gap in r²SCAN is typically 20 to 30% too narrow, by our tests."], "structure": {"cell": {"a": 9.714, "b": 11.409, "c": 17.082, "beta": 99.28}, "sites": [["K", "4e", 0, 0.0742, 0.25], ["K", "4e", 0, 0.7071, 0.25], ["K", "8f", 0.1706, 0.3788, 0.5689], ["H", "8f", 0.0274, 0.1576, 0.0954], ["H", "8f", 0.111, 0.3194, 0.9778], ["H", "8f", 0.1317, 0.129, 0.9265], ["H", "8f", 0.1444, 0.1188, 0.5972], ["H", "8f", 0.2205, 0.3266, 0.9226], ["P", "8f", 0.0097, 0.3548, 0.3651], ["P", "8f", 0.2042, 0.4359, 0.2636], ["Te", "4a", 0, 0, 0], ["O", "8f", 0.0354, 0.4032, 0.0626], ["O", "8f", 0.083, 0.2392, 0.3695], ["O", "8f", 0.0987, 0.1052, 0.0775], ["O", "8f", 0.1008, 0.4521, 0.3286], ["O", "8f", 0.1204, 0.0431, 0.925], ["O", "8f", 0.1235, 0.3393, 0.2045], ["O", "8f", 0.1312, 0.2904, 0.9271], ["O", "8f", 0.1306, 0.1228, 0.5383], ["O", "8f", 0.1628, 0.1198, 0.6984], ["O", "8f", 0.2074, 0.4487, 0.7238]], "relaxed_in": "r²SCAN", "before_relaxation": {"source": "a measured one from the Crystallography Open Database", "space_group": "C2/c", "cell": {"a": 9.731, "b": 11.43, "c": 17.16, "beta": 99.45}, "sites": [["K", "4e", 0, 0.0784, 0.25], ["K", "4e", 0, 0.7087, 0.25], ["K", "8f", 0.1709, 0.3764, 0.569], ["H", "8f", 0.022, 0.169, 0.101], ["H", "8f", 0.118, 0.305, 0.973], ["H", "8f", 0.151, 0.1, 0.938], ["H", "8f", 0.152, 0.12, 0.59], ["H", "8f", 0.231, 0.329, 0.933], ["P", "8f", 0.0112, 0.3578, 0.3646], ["P", "8f", 0.2035, 0.4367, 0.2626], ["Te", "4a", 0, 0, 0], ["O", "8f", 0.032, 0.4077, 0.0642], ["O", "8f", 0.0831, 0.2422, 0.3701], ["O", "8f", 0.0959, 0.1061, 0.076], ["O", "8f", 0.1021, 0.4527, 0.3274], ["O", "8f", 0.1202, 0.0412, 0.9261], ["O", "8f", 0.1217, 0.3417, 0.2042], ["O", "8f", 0.1289, 0.2942, 0.925], ["O", "8f", 0.1296, 0.1207, 0.5395], ["O", "8f", 0.1644, 0.119, 0.7003], ["O", "8f", 0.2071, 0.448, 0.7231]]}}, "values": {"formation_energy_eV_per_atom": -1.762, "energy_above_hull_meV_per_atom": 28, "cohesive_energy_eV_per_atom": 4.31, "band_gap_eV": 4.71, "gap_is_direct": false, "least_direct_gap_eV": 4.78, "density_g_per_cm3": 2.62, "volume_Å3_per_atom": 11.98, "magnetic_order": "none", "formation_energy_with_spin_orbit_eV_per_atom": -1.76, "band_gap_with_spin_orbit_eV": 4.72, "least_direct_gap_with_spin_orbit_eV": 4.79, "dimensions_of_bonding": 3, "is_polar": false, "nearest_neighbours_Å": {"H–O": 0.98, "P–O": 1.48, "Te–O": 1.92, "K–O": 2.73}, "neighbours": {"K1": "12 O at 2.80 to 3.39 Å", "K2": "8 O at 2.76 to 3.29 Å [2 more O at 3.92 Å]", "K3": "8 O at 2.73 to 3.11 Å [2 more O at 3.70 to 3.73 Å]", "H1 and H4": "1 O at 0.99 to 1.00 Å, facing 1 O at 1.61 to 1.71 Å (O–H···O 176 to 177°)", "H2, H3 and H5": "1 O at 0.98 to 0.99 Å, facing 1 O at 1.84 to 1.97 Å (O–H···O 165 to 175°)", "P1 and P2": "4 O at 1.48 to 1.62 Å", "Te": "6 O (2 at 1.92 and 4 at 1.93 Å) [TeO₆ octahedron]", "O1, O2 and O9": "1 P at 1.48 to 1.50 Å and 2 K at 2.76 to 2.94 Å", "O3": "1 H at 1.00 Å, 1 Te at 1.92 Å and 1 K at 3.26 Å", "O4 and O6": "2 P at 1.61 to 1.62 Å (129 to 130° apart) and 1 K at 3.29 to 3.39 Å", "O5": "1 H at 0.99 Å, 1 Te at 1.93 Å and 2 K at 2.75 and 3.31 Å", "O7": "2 H at 0.98 Å (104° apart) and 2 K at 3.09 and 3.11 Å (K–O–K 77°)", "O8": "1 H at 0.99 Å, 1 Te at 1.93 Å and 2 K at 2.87 and 2.98 Å", "O10": "1 P at 1.48 Å and 3 K (1 at 2.73, 1 at 2.78 and 1 at 2.82 Å)"}, "shortest_distances_of_other_pairs_Å": {"K–P": 3.32, "K–K": 3.86}, "lowest_mixture_of_other_formulas": [{"formula": "KH2PO4", "space_group": "Fdd2", "share_of_atoms": 0.821, "formation_energy_eV_per_atom": -1.964, "structure_is_from": "the Materials Project"}, {"formula": "H2TeO4", "space_group": "P2_1/c", "share_of_atoms": 0.179, "formation_energy_eV_per_atom": -0.995, "structure_is_from": "the Materials Project"}], "energy_above_that_mixture_meV_per_atom": 28}, "measured": ["The calculation began from the structure of COD 1007167 (Acta Crystallographica C 43, 1245, 1987).", "Measured: volume 12.07 Å³/atom (diffraction)."], "notes_on_the_results": {"notes": ["DFT reaches this structure both by itself and after a learned potential has taken the relaxation's first steps. No distortion of lower symmetry was looked for, except any that an order of spins or orbitals brings, so the crystal may be unstable against one.", "Through its 4 O, each P shares corners with 2 P (P–O–P 129 to 130°). Through its 6 O, Te shares no corner. That count leaves out K.", "The formation energy is relative to bcc K, H₂ molecules, black P (measured enthalpies usually start from red P or else from white P, which lies higher), trigonal Te and O₂ molecules.", "The relaxed crystal is itself among the listed phases, one from the Materials Project, and the Materials Project or the COD lists a sample in its space group.", "No moments survive from a start with parallel spins.", "The band gap is indirect, from a point near k = (0.6, 0.11, 0.27) to Γ. The least direct gap lies at Γ. Here k is in the reciprocal axes of the conventional cell."]}, "run_times": {"relaxation_and_ground_state": ["The learned potential PET-MAD, first guess at the structure, which DFT may not use (78 atoms): 27 s on 4 vCPUs (AMD EPYC).", "r²SCAN single point, 4 runs (78 atoms): from 9 s (9 k-points) to 21 s (48 k-points) on 16 vCPUs, summing to 68 s.", "r²SCAN relaxation, 2 runs (78 atoms): 30 s (9 k-points, 11 steps) and 36 s (12 k-points, 8 steps) on 16 vCPUs (AMD EPYC).", "r²SCAN single point with band energies, 2 runs (78 atoms, 12 k-points): 32 s (bands at 50 k-points) and 37 s (bands at 31 k-points) on 16 vCPUs (AMD EPYC).", "r²SCAN+SOC single point with band energies (78 atoms, 9 k-points, bands at 12 k-points): 61 s on 16 vCPUs (AMD EPYC).", "Together these used 72 vCPU-minutes."]}}